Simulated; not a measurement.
{"formula": "MnTeO4", "space_group": "Cmmm", "property": "band gap", "method": {"name": "HSE06, without phonons or spin–orbit coupling", "program": "dft", "known_error": "In our tests HSE06 left no gap in two magnets that are measured to have one of about 1 eV or more."}, "notes": ["The calculation keeps the crystal's symmetry, so it could miss a gap that needs orbitals or charges to order, or atoms to pair.", "The remaining notes are on the crystal's structure and ground state.", "r²SCAN+U can choose the wrong magnetic order, or give one to a crystal that really has none."], "caution": "The crystal's structure or ground state is in some doubt; see the notes after the results.", "values": {"band_gap_eV": 0.0, "sizes_of_the_largest_moments_within_atomic_spheres_μB": {"Mn": 4.13}}, "structure": {"cell": {"a": 6.514, "b": 7.036, "c": 3.126}, "sites": [["Mn", "2a", 0, 0, 0], ["Te", "2c", 0.5, 0, 0.5], ["O", "4h", 0.2102, 0, 0.5], ["O", "4i", 0, 0.3183, 0]], "relaxed_in": "r²SCAN+U (U = 1.7 eV on Mn)", "starting_structure": "a calculated one from the Alexandria database"}, "ground_state": {"method": "r²SCAN+U", "program": "dft", "energy_above_hull_meV_per_atom": 62, "band_gap_eV": 0.0, "band_gap_with_spin_orbit_eV": 0.0, "magnetic_order": "antiferromagnetic"}, "notes_on_the_results": {"notes": ["The bands touch, cross or nearly do, so any gap is under 0.05 eV.", "The band edges aren't followed once the gap has closed, so how far the bands overlap or have crossed is unknown.", "The remaining notes are on the crystal's structure and ground state.", "Another structure of this formula, one built by analogy with a form of CoTeO₄, in space group P2_1/c, lies 35 meV per atom below the crystal.", "The crystal comes out as a metal with its U, which suits insulators: a U favours moments, and an order of charges or orbitals that would open a gap can be missed."]}, "run_times": {"this_property": ["HSE06 single point with band energies, 2 runs (12 atoms, 108 k-points, bands at 14 k-points, spin-polarised): 36 to 78 s each on 16 vCPUs (Intel Xeon).", "PBEsol+U single point, 2 runs (12 atoms, 20 k-points, spin-polarised): 9 to 10 s each on 4 vCPUs (Intel Xeon).", "PBEsol+U search for the lowest filling of the orbitals (12 atoms, 20 k-points, spin-polarised, light settings): 12 s on 4 vCPUs (Intel Xeon).", "Together these used 32 vCPU-minutes."]}}